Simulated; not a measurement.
{"material": "amorphous Ti₈₅Ba₁₀Zr₅ oxide", "nominal_atomic_percent": {"Ba": 3.45, "O": 65.52, "Ti": 29.31, "Zr": 1.72}, "how_its_cells_were_made": "The learned potential PET-MAD-S 1.6 cooled 6 melts of about 100 atoms (starting temperature 2900 to 3300 K) at 63 to 72 K/ps, with its pressure corrected to DFT's, to 45% of their starting temperature, and then to 300 K in a few ps. VASP, in r²SCAN+rVV10 without spin, then relaxed each glass's atoms and volume at 0 K. Springs kept the hot anions from pairing. So fast a quench leaves more disorder than a real glass has, and the composition may really crystallise or unmix.", "cell": "Number 6 of 6. One cell's values scatter about the glass's.", "atoms_in_the_cell": {"Ba": 4, "O": 66, "Ti": 30, "Zr": 1}, "structure": {"method": "A learned potential's quench, last relaxed in r²SCAN+rVV10 by our DFT code.", "cubic_cell_side_angstrom": 10.729, "positions_angstrom": {"Ba": [[0.36, 0.46, 2.52], [6.61, 3.07, 0.25], [0.23, 5.51, 2.11], [2.68, 10.49, 10.1]], "O": [[3.05, 1.03, 7.78], [0.77, 9.56, 4.91], [8.32, 4.36, 4.91], [9.2, 7.56, 0.23], [6.57, 4.91, 7.02], [9.79, 6.65, 8.29], [3.25, 4.69, 8.19], [9.17, 9.23, 3.26], [7.43, 2.27, 6.68], [7.9, 6.11, 2.21], [7.62, 5.53, 10.24], [5.5, 2.62, 8.33], [5.4, 9.83, 3.73], [0.23, 9.53, 10.14], [3.7, 2.32, 10.13], [2.86, 10.04, 3.05], [10.62, 5.02, 10.28], [5.18, 6.58, 8.7], [4.2, 5.53, 5.77], [6.69, 8.52, 10.11], [9.39, 10.56, 6.21], [3.92, 2.95, 6.45], [2.89, 6.8, 0.27], [1.33, 3.39, 0.88], [5.89, 0.48, 9.83], [6.92, 6.43, 4.85], [9.51, 8.02, 6.09], [7.27, 9.52, 5.13], [2.51, 3.42, 4.31], [4.28, 4.74, 0.09], [6.57, 9.84, 7.5], [1.51, 1.36, 5.6], [9.23, 3.17, 9.43], [4.12, 1.5, 4.15], [4.71, 2.64, 2.08], [8.98, 9.31, 8.61], [8.15, 1.11, 8.68], [5.54, 7.02, 1.16], [2.51, 6.99, 8.1], [4.94, 8.11, 6.39], [7.93, 3.48, 2.64], [8.42, 0.01, 0.32], [2.8, 1.27, 1.58], [10.61, 3.11, 3.54], [9.13, 4.42, 7.42], [1.48, 3.0, 8.74], [9.95, 2.47, 5.86], [5.37, 5.03, 2.82], [2.38, 7.45, 5.68], [1.39, 9.54, 7.54], [7.02, 8.85, 1.94], [7.27, 7.41, 7.25], [3.01, 4.6, 2.33], [5.86, 3.51, 4.66], [9.87, 6.37, 4.41], [5.36, 0.8, 6.33], [0.04, 1.33, 10.72], [8.47, 1.0, 3.7], [3.45, 9.94, 5.67], [1.12, 4.75, 6.13], [10.54, 1.05, 8.07], [0.98, 7.86, 3.11], [4.14, 9.06, 8.53], [3.74, 7.46, 3.0], [4.61, 9.76, 1.11], [6.36, 0.63, 1.99]], "Ti": [[7.12, 4.97, 3.45], [6.41, 0.98, 8.12], [5.76, 6.41, 6.23], [5.89, 3.33, 6.53], [8.32, 9.23, 6.78], [2.57, 5.75, 6.62], [8.87, 2.78, 4.11], [2.37, 8.65, 4.03], [3.65, 5.99, 9.48], [4.28, 3.57, 3.65], [9.72, 0.23, 9.7], [5.45, 9.8, 5.7], [5.11, 8.53, 2.28], [10.25, 8.19, 4.29], [7.54, 10.17, 3.37], [5.87, 8.28, 8.52], [3.35, 2.77, 8.39], [3.43, 1.21, 5.95], [0.95, 3.19, 5.13], [3.96, 5.99, 1.59], [6.69, 10.24, 0.47], [0.35, 3.11, 10.07], [0.44, 0.07, 6.54], [7.45, 6.98, 0.69], [3.12, 3.05, 0.99], [2.92, 8.62, 7.14], [9.16, 5.13, 9.23], [9.1, 2.46, 7.53], [10.01, 8.1, 9.47], [4.33, 0.66, 2.54]], "Zr": [[8.75, 6.04, 6.15]]}}, "density": {"method": "The volume that VASP's r²SCAN+rVV10 gave after the learned potential's quench.", "known_error": "It was 4% from the measured density (root mean square) in 45 oxide glasses and dense films.", "g_per_cm3": 4.21}, "thermal_conductivity": {"method": "Calculated by the harmonic theory of Allen and Feldman, in r²SCAN+rVV10 without spin, by our plane-wave PAW DFT code. That relaxed the cell's atoms again at its volume, to 0.003 eV/Å, and found its force constants by perturbation theory, at 500 eV and Γ. They were interpolated to 4×4×4 wavevectors, with the long-ranged forces of the Born charges. A mode's diffusivity sums its couplings to the others by the heat flux, and we gave that sum's delta function a Gaussian's standard deviation of 1.2 meV, which is four spacings of the lower half of the modes. The modes have Bose–Einstein statistics, and the structure is frozen at every temperature. Anharmonicity, the long free paths of sound waves, any electrons' heat and a film's interfaces are left out.", "known_error": "It usually reads low, and it failed its check on films. For about 55 bulk oxide glasses at room temperature, it gave a median 0.8 of the measured value, and 0.65 to 1.1 for eight in ten. About a quarter of those were measured as diffusivities, which we multiplied by our own heat capacities. For 19 oxide and nitride films the median was 0.8 too, but that range was 0.5 to 1.6, and it predicted the changes between one laboratory's films no better than assuming none. In–Zn and In–Ga–Zn oxides read 0.45 to 0.75, and no oxide of Hf or Zr could be checked. Other temperatures are nearly unchecked, and the cold values can be much lower still, as Si₃N₄'s was at 100 K.", "at_300_k_w_per_m_k": 1.01, "along_x_y_and_z_at_300_k_w_per_m_k": [0.989, 1.08, 0.964], "by_temperature_w_per_m_k": {"100 K": 0.445, "150 K": 0.657, "200 K": 0.815, "250 K": 0.929, "300 K": 1.01, "400 K": 1.12, "500 K": 1.17, "600 K": 1.21}}, "dielectric_response": {"method": "Perturbation theory in r²SCAN+rVV10 by our DFT code, on a shifted 2×2×2 mesh, with the ions' part from the harmonic modes at Γ. One soft mode can dominate that part in a cell.", "known_error": "These weren't themselves checked against measurements. In 356 oxide cells both constants were a median 2% above those of a method in VASP, whose static constant erred by about 25% against measured oxides. That one was 1.6 to 1.8 times too high for five of nine films with much La or Zr, and only 0.4 to 0.6 of the four highest measured constants, those of Nb₂O₅, SrTa₂O₆, LaLuO₃ and a bismuth borate.", "electronic_dielectric_constant": 5.14, "static_dielectric_constant": 27.0, "mean_born_charges_e": {"Ba": 2.96, "O": -2.59, "Ti": 5.12, "Zr": 5.41}}, "run_times": ["r²SCAN+rVV10 relaxation, perturbation theory with a field and Allen–Feldman sums in our DFT code (101 atoms): 597 s on 16 vCPUs (AMD EPYC)."]}